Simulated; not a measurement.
{"material": "amorphous Ni₆₃Si₂₈Cu₉", "nominal_atomic_percent": {"Cu": 9.0, "Ni": 63.0, "Si": 28.0}, "how_its_cells_were_made": "The learned potential PET-MAD-S 1.6 cooled 6 melts of about 100 atoms (starting temperature 1700 to 1900 K) at 18 to 62 K/ps, with its pressure corrected to DFT's, to 45% of their starting temperature, and then to 300 K in a few ps. VASP, in r²SCAN at one k-point, without spin, then relaxed each glass's atoms and volume at 0 K. So fast a quench leaves more disorder than a real glass has, and the composition may really crystallise or unmix.", "cells": 6, "density": {"method": "The volume that VASP's r²SCAN gave after the learned potential's quench.", "known_error": "Against 31 measured amorphous metals it was 3% high on average, and its root-mean-square error in a change was 9%.", "g_per_cm3": 7.64}, "resistivity": {"method": "Calculated by the Kubo–Greenwood formula, in r²SCAN without spin, by our plane-wave PAW DFT code, at 500 eV on a shifted 3×3×3 mesh. The formula's delta function is broadened to a half-width of 0.1 eV at 1/e of its height. The cells' conductivities are averaged over the axes and then over the cells. The structure is VASP's relaxed one, with no thermal motion, so the temperature enters only by the Fermi function. Spin–orbit coupling, localisation beyond the cell, and a real sample's impurities, voids and surfaces are left out.", "known_error": "It narrowly missed our bar on 93 measured amorphous metals with under 40% of Mn, Fe and Co. It was about 10% low on average, and the root-mean-square error of the logarithm was 26% (32% among films), against 53% for one constant. By a split made afterwards, the 71 that are based on transition metals give 21% against 28%, with 83% of clearly different pairs in the right order, where our bar is 85%. All ten that measure over 300 µΩ cm came out at 0.4 to 0.7 of that. Only one of the 93 held nitrogen, and none was a boride or phosphide of an early transition metal.", "numerical_tests": "In tests on other cells, a 4×4×4 mesh moved seven resistivities by −2 to +7%. In PBEsol, 200 atoms moved three glasses' by about 1%, and raised a better conductor's by 19%. Our own sum on VASP's matrix elements agreed within 3% in three cells, in r²SCAN and PBEsol.", "cautions": ["Some of these results are doubtful; see the notes after them."], "at_300_k_microohm_cm": 117.0, "its_standard_error_over_the_cells": 3.0, "by_cell_microohm_cm": {"1": 128.0, "2": 116.0, "3": 123.0, "4": 103.0, "5": 120.0, "6": 114.0}, "at_other_broadenings_microohm_cm": {"0.05 eV": 121.0, "0.2 eV": 119.0, "0.4 eV": 134.0}, "notes_on_the_results": {"cautions": ["In cells 1 and 2, Bragg reflections are stronger than in most of our glasses, and such partial order can lower the resistivity.", "In cells 2 and 4, the program found no broadening at which the conductivity is level at 300 K.", "Among the checked alloys that were calculated at 100 to 200 µΩ cm, one constant did as well as this method (22%), so a small difference from another such alloy may not be real."]}}, "thermal_conductivity": {"method": "The electrons' part is from the same Kubo–Greenwood sums, in r²SCAN without spin, by our plane-wave PAW DFT code. The vibrations' part is by the harmonic theory of Allen and Feldman, in r²SCAN without spin, by our plane-wave PAW DFT code. That relaxed the atoms of cells 1 and 2 again, and found the force constants by perturbation theory, at 500 eV and Γ with the levels smeared by 0.2 eV. They were interpolated to 4×4×4 wavevectors, and the theory's delta function was given a standard deviation of 0.68 to 0.7 meV. The structure is frozen at every temperature. Anharmonicity and the long free paths of sound waves are left out.", "known_error": "It failed our check on 17 totals from laboratories, with a root-mean-square error of the logarithm of 44%, against 42% for a guess from one resistivity for all. Without one paper's three Fe–Sn films, whose values are indirect, those are 27 and 39%. By a split made afterwards, the seven non-magnetic ones, all bulk glasses of Zr or Pd, give 9 and 15%, but are too few to judge by. The electrons' part has the resistivity's error. In five non-magnetic glasses the vibrations' part was 0.4 to 0.8 of what the measured total leaves after the Wiedemann–Franz law. Only room temperature was compared.", "total_at_300_k_w_per_m_k": 7.16, "electrons_part_at_300_k_w_per_m_k": 6.33, "their_lorenz_number_v2_per_k2": 2.46e-08, "vibrations_part_at_300_k_w_per_m_k": 0.83, "total_by_temperature_w_per_m_k": {"100 K": 2.68, "150 K": 3.87, "200 K": 4.99, "250 K": 6.09, "300 K": 7.16, "400 K": 9.27, "500 K": 11.3, "600 K": 13.4}}, "thermopower": {"method": "The same Kubo–Greenwood sums, in r²SCAN without spin, by our plane-wave PAW DFT code.", "known_error": "It isn't converged in the mesh or the broadening, and halving or doubling that flipped its sign in about a third of 270 alloys. In three papers' nine glasses, eight of them based on Ca or Ga, its sign was right, and its root-mean-square error was 4 µV/K, against 6 for guessing zero. It didn't follow their changes with composition.", "at_300_k_microvolt_per_k": 0.3, "its_standard_error_over_the_cells": 3.0, "at_other_broadenings_microvolt_per_k": {"0.05 eV": -0.7, "0.2 eV": 0.3}}, "density_of_states": {"method": "Our sums over the same levels, in r²SCAN without spin, by our plane-wave PAW DFT code, each broadened by exp(−x²/s²) with s = 0.15 eV, and counting both spins.", "known_error": "It wasn't checked against measurements. A measured Sommerfeld coefficient is larger than the bare one, by the electrons' coupling to vibrations and spins.", "at_the_fermi_level_per_ev_and_atom": 0.54, "bare_sommerfeld_coefficient_mj_per_k2_and_mole_of_atoms": 1.3, "by_depth_below_the_fermi_level_per_ev_and_atom": {"0.5 eV": 1.05, "1 eV": 1.86, "1.5 eV": 2.02, "2 eV": 1.71, "2.5 eV": 1.69, "3 eV": 1.71, "3.5 eV": 1.47, "4 eV": 1.1, "4.5 eV": 0.81, "5 eV": 0.56, "5.5 eV": 0.39, "6 eV": 0.34, "6.5 eV": 0.3, "7 eV": 0.28, "7.5 eV": 0.12, "8 eV": 0.0}}, "thermodynamics": {"method": "Our harmonic sums over the modes of cells 1 and 2, in r²SCAN without spin, by our plane-wave PAW DFT code, at constant volume and with no part for electrons or spins.", "known_error": "They weren't checked against measurements. They leave out anharmonicity, expansion, the glass transition and the configurational entropy.", "heat_capacity_j_per_g_k": {"100 K": 0.242, "150 K": 0.337, "200 K": 0.39, "250 K": 0.422, "300 K": 0.441, "400 K": 0.463, "500 K": 0.473, "600 K": 0.479}, "vibrational_entropy_at_300_k_j_per_k_and_mole_of_atoms": 27.8, "zero_point_energy_mev_per_atom": 41.8}, "notes_on_the_results": {"remarks": ["1 of the 6 melts showed Bragg peaks at first, and ended amorphous only when cooled again, faster."]}, "run_times": ["r²SCAN ground state and Kubo–Greenwood sums in our DFT code, 6 runs (98 to 102 atoms): 155 to 199 s each on 16 vCPUs (AMD EPYC).", "r²SCAN relaxation, perturbation theory and Allen–Feldman sums in our DFT code, 2 runs (98 to 102 atoms): 582 to 683 s each on 16 vCPUs (AMD EPYC)."]}